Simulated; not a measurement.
{"formula": "TiV2W", "space_group": "P4/mmm", "property": "relaxed structure and formation energy", "method": {"name": "r²SCAN", "program": "dft", "known_error": "On magnetic metals in our tests, it missed measured formation enthalpies by 0.08 eV per atom and volumes by 2% on average. Its competing phases and elements may have used any of our builds. Put on one zero, their energies agreed within 0.13 meV per atom in nine of ten, but about one magnetic run in fifty ended in another state."}, "notes": ["A learned potential took the relaxation's first steps, and DFT finished it. No distortion of lower symmetry was looked for, except any that an order of spins or orbitals brings, so the crystal may be unstable against one.", "The values with spin–orbit coupling rest on a further run, with no atom moved and the spins started along c. All the others leave it out.", "The hull is built from a list of measured and predicted phases of these elements, in the same method. Most of those were relaxed by a learned potential and then loosely by DFT, which in a few left the potential's cell as it was.", "In our tests the cohesive energies of 22 transition metals missed by 0.4 eV per atom on average, and a compound carries its elements' errors in proportion.", "The states at the Fermi level are averaged over about 0.1 eV.", "The formation energy is relative to ω-Ti (lower in r²SCAN than its usual form), bcc V and bcc W.", "r²SCAN can give a metal moments that are too large, or that the real one lacks, and can choose the wrong order."], "caution": "Some of these results are doubtful; see the notes after them.", "values": {"formation_energy_eV_per_atom": -0.002, "energy_above_hull_meV_per_atom": 46, "cohesive_energy_eV_per_atom": 5.5, "band_gap_eV": 0.0, "states_at_fermi_level_per_eV_per_atom": 0.84, "unenhanced_sommerfeld_coefficient_mJ_per_K2_per_mol_of_atoms": 1.97, "density_g_per_cm3": 9.3, "volume_Å3_per_atom": 14.89, "magnetic_order": "ferromagnetic", "kind_of_order_is_decided_in_this_method": false, "net_moment_μB_per_formula_unit": 2.48, "formation_energy_with_spin_orbit_eV_per_atom": 0.003, "band_gap_with_spin_orbit_eV": 0.0, "states_at_fermi_level_with_spin_orbit_per_eV_per_atom": 0.87, "dimensions_of_bonding": 3, "is_polar": false, "nearest_neighbours_Å": {"Ti–V": 2.68, "V–W": 2.68}, "neighbours": {"Ti": "8 V at 2.68 Å, 4 W at 3.09 Å and 2 Ti at 3.12 Å", "V": "4 Ti at 2.68 Å, 4 W at 2.68 Å and 6 V (4 at 3.09 and 2 at 3.12 Å)", "W": "8 V at 2.68 Å, 4 Ti at 3.09 Å and 2 W at 3.12 Å"}, "lowest_mixture_of_other_formulas": [{"formula": "TiV2", "space_group": "I4/mmm", "share_of_atoms": 0.45, "formation_energy_eV_per_atom": -0.016, "structure_is_from": "Alexandria"}, {"formula": "V4W5", "space_group": "C2/m", "share_of_atoms": 0.45, "formation_energy_eV_per_atom": -0.09, "structure_is_from": "OQMD"}, {"formula": "Ti", "share_of_atoms": 0.1}], "energy_above_that_mixture_meV_per_atom": 46}, "structure": {"cell": {"a": 4.368, "c": 3.122}, "sites": [["Ti", "1a", 0, 0, 0], ["V", "2e", 0, 0.5, 0.5], ["W", "1c", 0.5, 0.5, 0]], "relaxed_in": "r²SCAN", "before_relaxation": {"source": "a calculated one from the Alexandria database", "space_group": "P4/mmm", "cell": {"a": 4.379, "c": 3.099}, "sites": [["Ti", "1a", 0, 0, 0], ["V", "2e", 0, 0.5, 0.5], ["W", "1c", 0.5, 0.5, 0]]}}, "notes_on_the_results": {"notes": ["Another structure of this formula, one built by analogy with a form of TiWMn₂, in space group Fm-3m, lies 21 meV per atom below the crystal. That structure has a formation energy of −0.023 eV per atom and 14.9 Å³ per atom, and is listed with 4 atoms in its primitive cell. On its own mesh of k-points, that structure's gap is zero in r²SCAN.", "The magnetic order is undecided, since the lowest states are too close to rank with confidence."]}, "run_times": {"relaxation_and_ground_state": ["The learned potential PET-OMat, first guess at the structure, which DFT may not use (4 atoms): 9 s on 4 vCPUs (AMD EPYC).", "r²SCAN single point, 13 runs: from 5 s (4 atoms, 504 k-points, spin-polarised, light settings) to 35 s (8 atoms, 252 k-points, spin-polarised, light settings) on 4 vCPUs, summing to 3.2 min.", "r²SCAN single point, 2 runs (8 atoms, 2,016 k-points, spin-polarised): 29 to 85 s each on 16 vCPUs (Intel Xeon).", "r²SCAN relaxation (4 atoms, 648 k-points, spin-polarised, 5 steps): 21 s on 4 vCPUs (Intel Xeon).", "r²SCAN relaxation, 7 runs (spin-polarised): from 11 s (8 atoms, 288 k-points, 5 steps) to 1.7 min (8 atoms, 2,016 k-points, 4 steps) on 16 vCPUs, summing to 3.8 min.", "r²SCAN single point with band energies (4 atoms, 4,032 k-points, bands at 333 k-points, spin-polarised): 19 s on 16 vCPUs (Intel Xeon).", "r²SCAN single point with density of states (4 atoms, 2,662 k-points, spin-polarised): 14 s on 16 vCPUs (Intel Xeon).", "r²SCAN+SOC single point with density of states (4 atoms, 2,662 k-points): 30 s on 16 vCPUs (Intel Xeon).", "Together these used 2.1 vCPU-hours."]}}